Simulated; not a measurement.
{"formula": "SrPd2GeSb", "space_group": "P4/nmm", "property": "relaxed structure and formation energy", "method": {"name": "r²SCAN", "program": "dft", "known_error": "On compounds other than oxides and halides in our tests, it missed measured formation enthalpies by 0.06 eV per atom and volumes by 1.6% on average. Its competing phases and elements may have used any of our builds. Put on one zero, their energies agreed within 0.13 meV per atom in nine of ten, but about one magnetic run in fifty ended in another state."}, "notes": ["A learned potential took the relaxation's first steps, and DFT finished it. No distortion of lower symmetry was looked for, except any that an order of spins or orbitals brings, so the crystal may be unstable against one.", "The values with spin–orbit coupling rest on a further run, with no atom moved. All the others leave it out.", "The hull is built from a list of measured and predicted phases of these elements, in the same method. Most of those were relaxed by a learned potential and then loosely by DFT, which in a few left the potential's cell as it was.", "In our tests the cohesive energies of 22 transition metals missed by 0.4 eV per atom on average, and a compound carries its elements' errors in proportion.", "The states at the Fermi level are averaged over about 0.1 eV.", "A label such as Pd1 counts that element's sites, in the structure's order.", "Our list of phases has no other structure of this formula, so none was compared."], "values": {"formation_energy_eV_per_atom": -0.779, "energy_above_hull_meV_per_atom": 2, "cohesive_energy_eV_per_atom": 4.06, "band_gap_eV": 0.0, "states_at_fermi_level_per_eV_per_atom": 0.49, "unenhanced_sommerfeld_coefficient_mJ_per_K2_per_mol_of_atoms": 1.15, "density_g_per_cm3": 7.63, "volume_Å3_per_atom": 21.54, "magnetic_order": "none", "formation_energy_with_spin_orbit_eV_per_atom": -0.775, "band_gap_with_spin_orbit_eV": 0.0, "states_at_fermi_level_with_spin_orbit_per_eV_per_atom": 0.49, "dimensions_of_bonding": 3, "is_polar": false, "nearest_neighbours_Å": {"Pd–Ge": 2.54, "Pd–Sb": 2.67, "Sr–Ge": 3.4}, "neighbours": {"Sr": "4 Ge at 3.40 Å, 4 Sb at 3.45 Å and 8 Pd (4 at 3.48 and 4 at 3.55 Å)", "Pd1": "4 Sb at 2.68 Å, 4 Pd at 3.20 Å and 4 Sr at 3.55 Å", "Pd2": "4 Ge at 2.54 Å, 1 Sb at 2.67 Å and 4 Sr at 3.48 Å", "Ge": "4 Pd at 2.54 Å, 4 Ge at 3.20 Å and 4 Sr at 3.40 Å", "Sb": "5 Pd (1 at 2.67 and 4 at 2.68 Å) and 4 Sr at 3.45 Å"}, "lowest_mixture_of_other_formulas": [{"formula": "Pd2Ge", "space_group": "P-62m", "share_of_atoms": 0.6, "formation_energy_eV_per_atom": -0.522, "structure_is_from": "the Materials Project"}, {"formula": "SrSb", "space_group": "P-62m", "share_of_atoms": 0.4, "formation_energy_eV_per_atom": -1.17, "structure_is_by_analogy": true}], "energy_above_that_mixture_meV_per_atom": 2}, "structure": {"origin_choice": 2, "cell": {"a": 4.522, "c": 10.534}, "sites": [["Sr", "2c", 0.25, 0.25, 0.2593], ["Pd", "2a", 0.75, 0.25, 0], ["Pd", "2c", 0.25, 0.25, 0.6104], ["Ge", "2b", 0.75, 0.25, 0.5], ["Sb", "2c", 0.25, 0.25, 0.8634]], "relaxed_in": "r²SCAN", "before_relaxation": {"source": "a calculated one from the Open Quantum Materials Database", "space_group": "P4/nmm", "origin_choice": 2, "cell": {"a": 4.553, "c": 10.629}, "sites": [["Sr", "2c", 0.25, 0.25, 0.2569], ["Pd", "2a", 0.75, 0.25, 0], ["Pd", "2c", 0.25, 0.25, 0.6124], ["Ge", "2b", 0.75, 0.25, 0.5], ["Sb", "2c", 0.25, 0.25, 0.8642]]}}, "notes_on_the_results": {"notes": ["The formation energy is relative to fcc Sr (ferromagnetic in r²SCAN, unlike the real metal; the moments lower that metal by about 8 meV per Sr atom), fcc Pd (ferromagnetic in r²SCAN, unlike the real metal; the moments lower that metal by about 10 meV per Pd atom), diamond Ge and rhombohedral Sb.", "No lower state came from starting with parallel or opposed spins."]}, "run_times": {"relaxation_and_ground_state": ["The learned potential PET-MAD, first guess at the structure, which DFT may not use (10 atoms): 13 s on 4 vCPUs (AMD EPYC).", "r²SCAN single point, 9 runs (10 atoms): from 10 s (144 k-points, light settings) to 30 s (144 k-points, spin-polarised, light settings) on 4 vCPUs (AMD EPYC), summing to 2.6 min.", "r²SCAN single point, 2 runs (20 atoms, 72 k-points, spin-polarised, light settings): 14 to 15 s each on 16 vCPUs (AMD EPYC).", "r²SCAN relaxation (10 atoms, 192 k-points, 5 steps): 9 s on 16 vCPUs (AMD EPYC).", "r²SCAN single point with band energies (10 atoms, 196 k-points, bands at 121 k-points): 12 s on 16 vCPUs (AMD EPYC).", "r²SCAN single point with density of states (10 atoms, 147 k-points, 1,176-point k-mesh for the density of states): 9 s on 16 vCPUs (AMD EPYC).", "r²SCAN+SOC single point with density of states (10 atoms, 147 k-points, 1,176-point k-mesh for the density of states): 34 s on 16 vCPUs (AMD EPYC).", "Together these used 36 vCPU-minutes."]}}